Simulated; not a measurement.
{"film": "amorphous In–Zn oxide (In:Zn = 2:1)", "defect": "a doubly ionised oxygen vacancy", "series": "Oxygen vacancies in whole cells of amorphous In–Ga–Zn oxides, from film to film", "method": "Plane-wave PAW DFT in our DFT code, at the one k-point (¼, ¼, ¼) and at the film's own fixed lattice. r²SCAN found the structures, with the middle of a smooth cutoff at 330 eV in the searches and then at 540 eV. HSE06, DD-PBE0 and HISS are single points at those structures, at 510 eV. DD-PBE0 has 1/ε∞ = 0.246 of exact exchange, by the film's calculated ε∞, and HISS is a double range-separated hybrid. An even number of electrons was relaxed without spin, and then tested for a lower magnetic state in r²SCAN, but not in the hybrids. \"HSE06, relaxed\" has each structure converged again in HSE06. The search alone was at the k-point (½, ½, ½). A site is named by the metals about its O in the perfect film. A vacancy's site is the O's place that is left over when all O are matched to those by the least movement. The vacancy was relaxed at every O, and again with each near O halfway into it. Further starts came from a learned potential, which relaxed nine hard shakes at every O, and annealed the 16 lowest sites for 16 ps at up to 900 K. The neutral vacancy was relaxed at every O and about the lowest ionised forms, with metals drawn together, but had no anneal of its own, which may raise the level. A neutral form counts only if it keeps its electrons, though one that gives them to the conduction band may lie lower. A minimum or a hop wasn't kept if its atoms that move over 0.5 Å (16 or more, for a neutral form) form a chain across the cell, and so join their own images. A glass can relax for good when it's disturbed. So at low or limiting minima the defect was undone and the film relaxed, and any gain of over 0.05 eV was added back there, and at each minimum that is nearer to that film than to the first. That test can miss a gain, so a low site may still owe some of its depth to one. It can also find a gain that a form hadn't taken, which puts that form too high. A vacancy's O was put back in its own place and in other holes, 24 of them for the lowest sites. A minimum's chain across the cell was counted from the first film. But once the search had ended, up to two refused minima of charge +2 were tested further, if they lay over 0.05 eV under the lowest and had no chain as counted from a film that had relaxed for good. Each was kept if it stayed that low after more tests for a gain, and also after allowing for its change against plain vacancies in a cell four times as large. A gain that those tests found was also added back at any kept minimum that is nearer to its film than to every earlier one. The table's energies are r²SCAN single points at 540 eV on the search's structures. An O's lowest minimum may also be one that the search for hops came upon, and the low sites were searched hardest. The cell's lowest were relaxed again at 540 eV. A linear fit of ours, of the hybrids' energies to interatomic distances, then picked any further minima of charge +2 that a hybrid might put under the lowest, and up to three of those were converged too. One was passed over if it lay in another relaxed film, or if its own or a neighbour's undoing showed a gain in r²SCAN, or by that fit one of over half its depth in a hybrid. No value is the fit's. A formation energy has the Fermi level at the same method's conduction edge, with the atoms at rest, counts O from ½O₂ and H from ½H₂, and has Kumagai and Oba's correction for a charge's images, as the mean over the cell's converged structures at that charge. The level is the Fermi level at which the lowest forms that were found at the two charges tie, wherever they lie in the cell. It's counted from that edge, so one in the gap is negative. Lengths, charges and harmonic wavenumbers are r²SCAN's. In, Ga and Zn count as bonded to O within 2.65, 2.35 and 2.5 Å, and to H within 2.45, 2.2 and 2.25. A bond to O is broken or made if it passes that by 0.15 Å on both sides.", "film's_making": "The film is modelled by 8 cubic, periodic and stoichiometric cells of 168 atoms, with no surface and no hydrogen of their own. A learned potential cooled each from a melt, at 30 K/ps from 1,900 to 700 K, at no pressure. Most compositions were cooled more slowly, but those like this one then tend to crystallise. r²SCAN relaxed the cells to zero pressure, though a cube keeps a shear stress of about 1 GPa, and aged them: it put a vacancy (neutral, and +2) or a proton at each O, or a hydride beside each metal atom, relaxed, undid that and relaxed again, and kept any form that was over 0.04 eV lower with no O–O or metal–metal bond. A wider search can still find lower ones. A sputtered or ALD film isn't made so, and its structure may differ.", "known_errors": "In six cells of different compositions, r²SCAN's search for the ionised vacancy went on with more starts at every O, about 65% more hops and a longer anneal at 1,000 K, which lowered the lowest site in two, by 0.05 and 0.15 eV (2 and 10% of the long-range barrier). None of those cells was of lowered density. A minimum that is nearer to several relaxed films than to the first takes the greatest of their gains, which may be too much. At the search's own sites every method takes r²SCAN's gain, which the lowest has in about a third of the cells. Some of a site's depth in a hybrid may be a gain of the film's that r²SCAN lacks. The remaining tests were of defects at single sites in such films. Forms in five compositions were relaxed again in cells eight times as large, in r²SCAN at the lower cutoff and with no new search. Some bare vacancies then gave their electrons to the band, and fell by 0.4 to 1.5 eV (30% of r²SCAN's gap or more), so the small cell can hold forms that a film wouldn't. They were all three neutral ones whose filled level lay within 0.3 eV of the conduction edge, three of 13 from there to 0.7, and seven of nine at +1 within 0.6, but none of 13 deeper forms. With electrons kept at the defect, 39 levels moved by 0.05 eV (root mean square; 4% of that gap), and 81 formation energies by 0.06, but 20 others, in which more than five atoms move over 0.5 Å, by 0.18 (15%). At the same structures, 16 r²SCAN levels differed in VASP by 0.04 eV, and 40 formation energies by 0.07 (root mean squares; 3 and 5% of the gap). From each method's conduction edge, 29 levels lay on average 0.57 eV higher in r²SCAN than in the RPA with G₀W₀'s edge, and 0.40 higher in HSE06 (19 and 14% of G₀W₀'s gap). DD-PBE0's and HISS's differed from the RPA's by 2 and 5% of it (root mean squares), though their gaps are 17% wider.", "lab_check": "We found no measured thermodynamic level or formation energy of this defect in an amorphous film, so those and their trends with composition are unchecked. In crystalline ZnO, each method makes the vacancy deep, with no stable +1 charge, as is observed. Its filled level's depth there was 32% (1.0 eV) less than its absorption peak's energy in HSE06, which misses our bar of 0.8 eV, and 9 to 11% less in DD-PBE0 and HISS. With no bar set, 53 neutral vacancies' filled levels in amorphous InGaZnO₄ were compared with the mean optical depths of states in two sorts of transistor, which were put down to vacancies only by comparison with DFT. On average HSE06's were 17 and 31% too shallow, DD-PBE0's 36 and 13% too deep, and HISS's within 15%. HSE06's gap of amorphous InGaZnO₄ is 21% under measured ones, and DD-PBE0's and HISS's are 8 to 9% over.", "cell": {"name": "cell 1", "atoms": "In48 Zn24 O96", "side_Å": 13.05, "film's_density_g/cm³": 6.48, "defects_per_cm³": "4e+20"}, "table_in_r²SCAN": {"columns": "the O that was taken out and its metals; after a plain relaxation, the O whose place is vacant, the furthest move of an atom in Å and the energy; and the energy of the lowest minimum that was found with the first O's place vacant. Energies are in eV, over the table's lowest.", "rows": ["72 In3Zn 72 0.7 1.34 1.34", "73 In3 73 0.7 1.15 0.85", "74 In4 74 0.5 2.29 2.29", "75 In4 75 0.6 1.64 1.32", "76 In4 76 0.7 1.31 0.89", "77 In4 157 2.7 1.10 2.45", "78 In3Zn 159 2.0 0.77 none", "79 In3 98 1.6 0.69 0.92", "80 In3Zn 139 2.9 0.38 none", "81 In3Zn 81 0.6 2.04 1.90", "82 In3 82 1.0 1.85 0.85", "83 Zn4 83 1.0 1.30 1.30", "84 In3Zn 84 0.7 1.88 1.71", "85 In4 85 1.4 1.08 1.08", "86 In2Zn2 82 1.9 1.00 none", "87 In2Zn 87 0.8 0.88 0.75", "88 In2Zn2 88 1.1 1.47 1.47", "89 In3Zn 159 2.1 0.42 none", "90 InZn3 90 0.7 1.32 0.06", "91 In4 91 0.8 1.82 1.69", "92 In4 92 0.4 1.81 1.81", "93 In3 93 0.7 1.57 1.17", "94 In3Zn 85 1.5 1.08 1.13", "95 In3 95 0.7 1.93 1.93", "96 In2Zn2 96 1.3 1.52 1.46", "97 InZn3 97 0.6 0.94 0.50", "98 In4 98 1.0 1.28 0.69", "99 In3Zn 99 0.9 2.03 1.76", "100 In4 100 1.2 1.32 1.32", "101 In2Zn2 101 1.0 2.04 2.04", "102 In3 102 1.4 0.80 0.80", "103 In2Zn2 103 0.6 0.92 0.72", "104 In3Zn2 104 0.6 0.72 0.72", "105 In4 105 0.8 1.51 1.51", "106 In2Zn2 106 0.5 1.47 1.07", "107 In3 107 0.4 1.64 0.87", "108 In2Zn2 108 1.1 1.50 1.33", "109 In4 109 0.5 1.24 0.38", "110 In3 110 0.5 1.39 1.29", "111 In3Zn 111 0.5 1.65 1.65", "112 In3Zn 159 2.5 0.54 none", "113 In5 113 0.9 2.07 2.07", "114 In2Zn 114 1.1 1.55 1.55", "115 In3Zn 141 2.1 1.49 2.06", "116 In2Zn 116 1.3 1.19 1.19", "117 In2Zn2 117 1.1 1.50 1.25", "118 In2Zn 136 2.7 0.33 1.39", "119 In3Zn 119 1.0 1.28 1.28", "120 InZn3 120 0.8 1.45 1.39", "121 In2Zn2 121 0.8 0.92 0.88", "122 In2Zn 122 1.3 0.14 0.00", "123 In2Zn 123 0.9 0.77 0.74", "124 In3 73 1.9 0.85 none", "125 In4 125 1.2 1.35 1.35", "126 In2Zn3 139 2.8 0.26 none", "127 In3Zn 127 1.6 0.70 0.70", "128 In3Zn 128 0.7 1.24 1.12", "129 In2Zn2 129 0.6 1.44 1.29", "130 In3Zn 130 0.3 2.24 2.24", "131 In4 131 1.0 1.83 1.83", "132 In4 132 1.1 1.71 1.71", "133 InZn2 133 0.9 1.67 1.67", "134 In4Zn 136 2.4 0.33 none", "135 In3 135 1.2 0.15 0.15", "136 In2Zn2 136 0.6 0.33 0.28", "137 In3Zn 110 2.7 1.36 2.32", "138 In4 138 0.4 0.92 0.92", "139 In2Zn2 139 0.7 0.36 0.19", "140 In3Zn 140 1.2 1.99 1.99", "141 In3Zn 141 0.8 0.39 0.30", "142 In4 142 1.1 1.11 1.11", "143 In2Zn2 143 0.3 1.68 1.31", "144 In2Zn2 144 1.0 1.39 1.39", "145 In3Zn 145 0.8 1.09 1.09", "146 In4 130 2.4 2.25 none", "147 In2Zn 147 1.2 1.82 1.82", "148 In3Zn 148 0.8 1.98 1.98", "149 In3 149 0.6 1.51 1.51", "150 InZn2 161 1.8 1.11 0.96", "151 InZn3 151 1.0 0.48 0.42", "152 In2Zn 152 1.4 1.09 1.09", "153 In4Zn 157 2.0 1.10 none", "154 In2Zn2 154 0.4 2.20 2.20", "155 In3Zn 155 0.7 0.89 0.66", "156 In3Zn 156 1.4 0.64 0.45", "157 In2Zn2 157 0.7 1.10 1.08", "158 In2Zn2 158 0.7 1.05 1.05", "159 In2Zn 159 0.6 0.54 0.39", "160 In3 160 0.5 2.95 2.95", "161 In2Zn2 161 0.4 1.02 0.75", "162 In3Zn 162 0.4 2.07 1.73", "163 In3Zn 163 0.6 0.28 0.28", "164 In3Zn 164 1.0 1.01 1.01", "165 InZn3 165 0.8 1.24 0.85", "166 In2Zn2 166 0.9 1.90 1.83", "167 In3 167 0.4 0.90 0.81"], "after_a_plain_relaxation": {"mean_eV": 1.26, "standard_deviation_eV": 0.57, "mean_by_metals_eV": {"In2Zn": "0.92 at 9 sites", "InZn3": "1.09 at 5 sites", "In3Zn": "1.23 at 25 sites", "In2Zn2": "1.31 at 19 sites", "In3": "1.34 at 13 sites", "In4": "1.50 at 17 sites"}}}, "cell's_gap_eV": {"r²SCAN": 0.94, "HSE06": 1.98, "DD-PBE0": 2.62, "HISS": 2.84, "HSE06, relaxed": 2.05}, "lowest_at_charge_+2": [{"site": "O 122 (In2Zn)", "its_metals_in_the_perfect_film_(and_how_many_O_each_has)": "Zn at 1.99 Å (5 O), In at 2.01 Å (5 O), In at 2.05 Å (5 O)", "film's_change": {"furthest_move": "O by 1.29 Å", "move_over_0.5_Å": "3 O and 1 Zn", "bonds_broken": "3 In–O and 4 Zn–O", "bonds_made": "4 In–O and 1 Zn–O"}, "atoms_within_3.5_Å_xyz": "O 0.09 -0.25 -1.85; In -0.16 1.68 -1.15; Zn 0.07 0.61 2.13; In -0.61 -1.95 -1.07; O -0.19 2.17 0.94; O 1.71 -0.36 2.04; O 0.67 -2.68 0.45; O -2.01 -2.37 0.39; O -3.06 0.77 0.44; O 1.78 2.44 -1.14; In 2.52 -1.83 0.84; O -1.58 -0.15 2.82", "formation_energy_eV": {"r²SCAN": 1.24, "HSE06": 1.32, "DD-PBE0": 1.91, "HISS": 2.21, "HSE06, relaxed": 1.39}, "notes": ["Converging it again in HSE06 moved an atom by 0.5 Å, to the same structure as another site, so the two count once in relaxed HSE06."]}, {"site": "O 122 (In2Zn)", "its_metals_in_the_perfect_film_(and_how_many_O_each_has)": "Zn at 1.99 Å (5 O), In at 2.01 Å (5 O), In at 2.05 Å (5 O)", "film's_change": {"furthest_move": "O by 1.27 Å", "move_over_0.5_Å": "3 O and 1 Zn", "bonds_broken": "2 In–O and 4 Zn–O", "bonds_made": "3 In–O and 1 Zn–O"}, "atoms_within_3.5_Å_xyz": "O 0.11 -0.27 -1.88; In -0.14 1.66 -1.17; Zn 0.09 0.57 2.17; O -0.16 2.09 0.93; In -0.60 -1.97 -1.09; O 0.68 -2.67 0.43; O 1.66 -0.57 2.32; O -2.01 -2.37 0.36; O -3.07 0.77 0.41; O -1.60 -0.16 2.80; O 1.79 2.43 -1.16; In 2.52 -1.85 0.84", "formation_energy_eV": {"r²SCAN": 1.25, "HSE06": 1.29, "DD-PBE0": 1.88, "HISS": 2.17, "HSE06, relaxed": 1.39}}], "lowest_at_charge_0,_from_216_starts": [{"site": "O 122 (In2Zn)", "trapped_electrons": {"of_the_highest_filled_level": "In with 4 O has 18% (and gains 0.58 e), In with 4 O has 15% (and gains 0.49 e)", "closest_of_those_metals": "In–In at 2.80 Å, against 3.45 in the perfect film"}, "film's_change": {"furthest_move": "Zn by 0.88 Å", "move_over_0.5_Å": "1 Zn and 1 O", "bonds_broken": "1 In–O and 1 Zn–O", "bonds_made": "1 In–O and 1 Zn–O"}, "atoms_within_3.5_Å_xyz": "In -0.62 -1.26 -0.99; In -0.27 1.52 -0.99; Zn 0.09 0.57 2.10; O 1.72 -0.38 1.93; O 0.61 -2.58 0.21; O -0.26 2.36 1.23; O 0.77 -0.99 -2.65; O -2.02 -2.18 0.34; O 1.64 2.39 -1.01; O -1.59 -0.15 2.77; In 2.50 -1.87 0.72; O -3.15 0.84 0.53", "formation_energy_eV": {"r²SCAN": 2.29, "HSE06": 2.08, "DD-PBE0": 2.08, "HISS": 2.39, "HSE06, relaxed": 2.1}}, {"site": "O 122 (In2Zn)", "trapped_electrons": {"of_the_highest_filled_level": "In with 4 O has 18% (and gains 0.57 e), In with 4 O has 15% (and gains 0.50 e)", "closest_of_those_metals": "In–In at 2.81 Å, against 3.45 in the perfect film"}, "film's_change": {"furthest_move": "In by 0.40 Å"}, "atoms_within_3.5_Å_xyz": "In -0.60 -1.27 -1.02; In -0.23 1.52 -0.98; Zn 0.11 0.56 2.15; O -0.23 2.31 1.22; O 0.61 -2.60 0.19; O 1.65 -0.62 2.24; O 0.79 -1.02 -2.68; O -2.02 -2.17 0.31; O 1.67 2.41 -1.03; In 2.48 -1.86 0.72; O -1.62 -0.14 2.75; O -3.18 0.86 0.51", "formation_energy_eV": {"r²SCAN": 2.43, "HSE06": 2.19, "DD-PBE0": 2.2, "HISS": 2.53, "HSE06, relaxed": 2.2}}], "level_(+2/0)_from_the_conduction_edge_eV": {"r²SCAN": 0.52, "HSE06": 0.39, "DD-PBE0": 0.1, "HISS": 0.11, "HSE06, relaxed": 0.36}, "methods_agree_on_its_sign": true, "notes": ["The defect was undone at 30 minima of charge +2, and the film gained under 0.05 eV at each."], "run_times": ["rough r²SCAN relaxations of a search, in our DFT code, 88 runs (167 atoms): 39 to 646 s each on 8 vCPUs (AMD EPYC).", "relaxations with a learned potential, and not DFT, 2 runs (167 atoms): 69 to 86 s each on one shared H100.", "anneals by molecular dynamics, and relaxations with a learned potential, and not DFT, 2 runs (167 atoms): 207 to 216 s each on one shared H100.", "r²SCAN single points at the search's sites, with the search for lower states, in our DFT code, 6 runs (167 atoms): 56 to 94 s each on one H200.", "rough r²SCAN relaxations of a search, in our DFT code, 27 runs (167 atoms): 25 to 50 s each on one H200.", "r²SCAN relaxation and single point, in our DFT code, 8 runs (167 atoms): 12 to 21 s each on one H200.", "single points in HSE06, DD-PBE0, HISS, with the search for lower states, in our DFT code, 16 runs (167 to 168 atoms): 35 to 59 s each on one H200.", "HSE06 relaxation and single point, in our DFT code, 9 runs (167 to 168 atoms): 19 to 27 s each on one H200.", "r²SCAN relaxation and single point, in our DFT code (168 atoms): 217 s on 8 vCPUs (AMD EPYC).", "rough r²SCAN relaxations of a search, in our DFT code (168 atoms): 58 s on 4 vCPUs (AMD EPYC).", "single points in r²SCAN, HSE06, DD-PBE0, HISS, with the search for lower states, in our DFT code (168 atoms): 126 s on one H200.", "single points in HSE06, with the search for lower states, in our DFT code (168 atoms): 40 s on one H200.", "the whole cell's rough r²SCAN force constants, by finite differences, in our DFT code, 13 runs (167 atoms): 105 to 149 s each on one H200.", "r²SCAN saddle search and single point, in our DFT code, 7 runs (167 atoms): 13 to 17 s each on one H200.", "HSE06 saddle search and single point, in our DFT code, 7 runs (167 atoms): 27 to 73 s each on one H200.", "the molecule O₂ in each method, in our DFT code (2 atoms): 246 s on 8 vCPUs (AMD EPYC)."]}